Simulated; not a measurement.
{"series": "Ni in place of Ti at the interfaces of TiSi2 (C54)", "what_changes": "the other material or the faces that meet", "about": "These values are gathered from the members' own records, and the series may have further members that aren't given here. A pair of members is compared in the methods that have both. The methods disagree on it if two put it in opposite orders, each by more than any stated margin, and it's otherwise too close to tell if one is within that margin. Signs are counted likewise. A percentage is null where the mean size is within the margin. Agreement between methods doesn't show that they're right.", "quantities": [{"quantity": "segregation energy, in eV: the guest's lowest form at the interface less its lowest in the bulk, so negative where it's bound", "methods_and_checks": [{"for": ["coincidence interface of C54 TiSi2(001) with two sheets of graphene"], "about": "r²SCAN+rVV10 relaxations, from a learned potential's search, with the other methods as single points on those structures, scaled to their own lattices. They're at 0 K, with one guest in a small periodic cell. A guest is kept to its named sort of site, in the bulk too, though it may prefer another. In our tests on 6 cases at interfaces, twice the area moved the lowest segregation energy by 0.04 eV on average (8% of the mean size, and at most 0.11 eV), and the change in the work of separation by 0.07 eV on average (8% of the mean size, and at most 0.18 eV). Harder searches on other potentials found a form over 0.05 eV lower, in the bulk or at the interface, in none of 20 random cases, and on the faces in 4 of 20. None of those tests had a compound wire or SiO2. Too few measurements could be compared to pass or fail our segregation energies at interfaces. Against the only one, a loosely measured enthalpy at Al's interface with Al₂O₃, r²SCAN bound the guest too weakly, by 57% of the measured size."}, {"for": ["coincidence interface of C54 TiSi2(001) with Si-terminated 3C-SiC(111)", "coherent interface of C54 TiSi2(001) with O-terminated α-quartz SiO2(0001)"], "about": "r²SCAN relaxations, from a learned potential's search, with the other methods as single points on those structures, scaled to their own lattices. They're at 0 K, with one guest in a small periodic cell. A guest is kept to its named sort of site, in the bulk too, though it may prefer another. In our tests on 6 cases at interfaces, twice the area moved the lowest segregation energy by 0.04 eV on average (8% of the mean size, and at most 0.11 eV), and the change in the work of separation by 0.07 eV on average (8% of the mean size, and at most 0.18 eV). Harder searches on other potentials found a form over 0.05 eV lower, in the bulk or at the interface, in none of 20 random cases, and on the faces in 4 of 20. None of those tests had a compound wire or SiO2. Too few measurements could be compared to pass or fail our segregation energies at interfaces. Against the only one, a loosely measured enthalpy at Al's interface with Al₂O₃, r²SCAN bound the guest too weakly, by 57% of the measured size."}, {"for": ["coincidence interface of C54 TiSi2(001) with hcp Co(0001)"], "about": "A guest is kept to its named sort of site, in the bulk too, though it may prefer another. In our tests on 6 cases at interfaces, twice the area moved the lowest segregation energy by 0.04 eV on average (8% of the mean size, and at most 0.11 eV), and the change in the work of separation by 0.07 eV on average (8% of the mean size, and at most 0.18 eV). Harder searches on other potentials found a form over 0.05 eV lower, in the bulk or at the interface, in none of 20 random cases, and on the faces in 4 of 20. None of those tests had a compound wire or SiO2. Too few measurements could be compared to pass or fail our segregation energies at interfaces. Against the only one, a loosely measured enthalpy at Al's interface with Al₂O₃, r²SCAN bound the guest too weakly, by 57% of the measured size."}], "members": [{"member": "coincidence interface of C54 TiSi2(001) with two sheets of graphene", "note": "In RPBE+D4, in the perfect crystal, the program questioned a state or an energy (dispersion_reference_change). The clean interface already has Si on a site of the crystal's Ti (2.0 Å from the plane). Sites here are named by their atoms in the clean cell. So a guest or vacancy in such an atom's place is really on the other sublattice, and its binding includes that antisite's removal, while the other element in its place restores the crystal's order.", "r²SCAN+rVV10": -1.48, "rev-vdW-DF2": -1.33, "RPBE+D4": -1.1}, {"member": "coincidence interface of C54 TiSi2(001) with Si-terminated 3C-SiC(111)", "note": "The clean interface already has Ti on a site of the crystal's Si (0.8 Å from the plane) and Si on a site of the crystal's Ti (1.4 Å from the plane). Sites here are named by their atoms in the clean cell. So a guest or vacancy in such an atom's place is really on the other sublattice, and its binding includes that antisite's removal, while the other element in its place restores the crystal's order.", "r²SCAN": -1.7, "PBEsol": -1.51, "RPBE": -1.46}, {"member": "coincidence interface of C54 TiSi2(001) with hcp Co(0001)"}, {"member": "coherent interface of C54 TiSi2(001) with O-terminated α-quartz SiO2(0001)", "r²SCAN": -1.38, "PBEsol": -1.19, "RPBE": -1.24}]}, {"quantity": "change in the ideal work of separation, in eV for each guest, when the interface is parted into two free faces, with the guest on the face of the wire", "methods_and_checks": [{"for": ["coincidence interface of C54 TiSi2(001) with two sheets of graphene"], "about": "r²SCAN+rVV10 relaxations, from a learned potential's search, with the other methods as single points on those structures, scaled to their own lattices. They're at 0 K, with one guest in a small periodic cell. A guest is kept to its named sort of site, in the bulk too, though it may prefer another. In our tests on 6 cases at interfaces, twice the area moved the lowest segregation energy by 0.04 eV on average (8% of the mean size, and at most 0.11 eV), and the change in the work of separation by 0.07 eV on average (8% of the mean size, and at most 0.18 eV). Harder searches on other potentials found a form over 0.05 eV lower, in the bulk or at the interface, in none of 20 random cases, and on the faces in 4 of 20. None of those tests had a compound wire or SiO2. This sort missed its lab check, of the sign of a guest's effect on adhesion. With the guest in the lowest form that counted on either face, r²SCAN (in some cases r²SCAN+rVV10) had the right sign in 12 of 13 cases where it lowers a measured adhesion, and in 6 of 11 where it raises one (3 of 11 before we found values on oxides' faces unsound, and stopped counting them). With the guest kept on the wire's face those were 9 of 13 and 9 of 11. Most of the measurements are loose, and a bare face can be far more reactive than a real one."}, {"for": ["coincidence interface of C54 TiSi2(001) with Si-terminated 3C-SiC(111)", "coherent interface of C54 TiSi2(001) with O-terminated α-quartz SiO2(0001)"], "about": "r²SCAN relaxations, from a learned potential's search, with the other methods as single points on those structures, scaled to their own lattices. They're at 0 K, with one guest in a small periodic cell. A guest is kept to its named sort of site, in the bulk too, though it may prefer another. In our tests on 6 cases at interfaces, twice the area moved the lowest segregation energy by 0.04 eV on average (8% of the mean size, and at most 0.11 eV), and the change in the work of separation by 0.07 eV on average (8% of the mean size, and at most 0.18 eV). Harder searches on other potentials found a form over 0.05 eV lower, in the bulk or at the interface, in none of 20 random cases, and on the faces in 4 of 20. None of those tests had a compound wire or SiO2. This sort missed its lab check, of the sign of a guest's effect on adhesion. With the guest in the lowest form that counted on either face, r²SCAN (in some cases r²SCAN+rVV10) had the right sign in 12 of 13 cases where it lowers a measured adhesion, and in 6 of 11 where it raises one (3 of 11 before we found values on oxides' faces unsound, and stopped counting them). With the guest kept on the wire's face those were 9 of 13 and 9 of 11. Most of the measurements are loose, and a bare face can be far more reactive than a real one."}, {"for": ["coincidence interface of C54 TiSi2(001) with hcp Co(0001)"], "about": "A guest is kept to its named sort of site, in the bulk too, though it may prefer another. In our tests on 6 cases at interfaces, twice the area moved the lowest segregation energy by 0.04 eV on average (8% of the mean size, and at most 0.11 eV), and the change in the work of separation by 0.07 eV on average (8% of the mean size, and at most 0.18 eV). Harder searches on other potentials found a form over 0.05 eV lower, in the bulk or at the interface, in none of 20 random cases, and on the faces in 4 of 20. None of those tests had a compound wire or SiO2. This sort missed its lab check, of the sign of a guest's effect on adhesion. With the guest in the lowest form that counted on either face, r²SCAN (in some cases r²SCAN+rVV10) had the right sign in 12 of 13 cases where it lowers a measured adhesion, and in 6 of 11 where it raises one (3 of 11 before we found values on oxides' faces unsound, and stopped counting them). With the guest kept on the wire's face those were 9 of 13 and 9 of 11. Most of the measurements are loose, and a bare face can be far more reactive than a real one."}], "members": [{"member": "coincidence interface of C54 TiSi2(001) with two sheets of graphene", "note": "In RPBE+D4, in the perfect crystal, the program questioned a state or an energy (dispersion_reference_change). So its faces are metastable, and the value of a guest that disturbs them is unsure by up to about 0.4 eV. The clean interface already has Si on a site of the crystal's Ti (2.0 Å from the plane). Sites here are named by their atoms in the clean cell. So a guest or vacancy in such an atom's place is really on the other sublattice, and its binding includes that antisite's removal, while the other element in its place restores the crystal's order.", "r²SCAN+rVV10": -0.69, "rev-vdW-DF2": -0.62, "RPBE+D4": -0.39}, {"member": "coincidence interface of C54 TiSi2(001) with Si-terminated 3C-SiC(111)", "note": "In r²SCAN, PBEsol and RPBE, on the faces, the cell without the guest is magnetic, and the guest can change its moments. The clean interface already has Ti on a site of the crystal's Si (0.8 Å from the plane) and Si on a site of the crystal's Ti (1.4 Å from the plane). Sites here are named by their atoms in the clean cell. So a guest or vacancy in such an atom's place is really on the other sublattice, and its binding includes that antisite's removal, while the other element in its place restores the crystal's order.", "r²SCAN": -0.46, "PBEsol": -0.37, "RPBE": -0.4}, {"member": "coincidence interface of C54 TiSi2(001) with hcp Co(0001)"}, {"member": "coherent interface of C54 TiSi2(001) with O-terminated α-quartz SiO2(0001)", "note": "Relaxed again without the guest, the host of the form on the TiSi2 ends in another form, 0.34 eV below the clean parted cell in r²SCAN. The guest's energies there count from that host. If it takes that form only once the guest has gone, they're too high by as much. The clean TiSi2 parts more easily within itself, so this isn't where the joint would break, and its own atoms may also gain by staying on the other face. So its faces are metastable, and the value of a guest that disturbs them is unsure by up to about 1.6 eV. The bare oxygen-rich face is far more reactive than a real one, and the lowest way of pairing its oxygens wasn't searched for.", "r²SCAN": -1.55, "PBEsol": -1.64, "RPBE": -1.4}]}]}